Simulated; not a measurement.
{"formula": "Ba2Sr3Ca7", "space_group": "P2/m", "property": "Bader charges", "method": {"name": "r²SCAN, with Bader's analysis of the density", "program": "our DFT code", "known_error": "In our tests on over 100 crystals, our DFT code's and VASP's mean charges of an element differed by 0.01 e in the median, and by about 0.3 e at most, in perchlorates, where our DFT code's match a calculation with all the electrons."}, "notes": ["Sites are numbered by element in the order of the structure's list, and are given only where an element's atoms differ by 0.05 e or more.", "A Bader charge is not an oxidation state: in a salt it's usually smaller, and in an alloy it also counts how the atoms share the space.", "Our own script averages the atoms' charges, and gives any maximum of the density on a bond between two like atoms of a non-metal or metalloid to those atoms."], "caution": "Some of these results are doubtful; see the notes after them.", "values": {"mean_charges_e": null}, "structure": {"cell": {"a": 6.63, "b": 4.121, "c": 22.56, "beta": 93.56}, "sites": [["Ba", "2m", 0.2085, 0, 0.2877], ["Sr", "1a", 0, 0, 0], ["Sr", "2n", 0.2721, 0.5, 0.6201], ["Ca", "1e", 0.5, 0.5, 0], ["Ca", "2m", 0.2418, 0, 0.4581], ["Ca", "2m", 0.3213, 0, 0.836], ["Ca", "2n", 0.1776, 0.5, 0.1369]], "relaxed_in": "r²SCAN", "starting_structure": "a calculated one from the Alexandria database"}, "ground_state": {"method": "r²SCAN", "program": "our DFT code", "energy_above_hull_meV_per_atom": 88, "magnetic_order": "ferromagnetic", "kind_of_order_is_decided_in_this_method": false}, "notes_on_the_results": {"notes": ["A run for this analysis departs from the ground state's: a moment differs by 1.24 μB. So one of the two isn't converged, or they are in different states. For that reason its figures, which follow, don't count as the crystal's values.", "Bader charges, in e, as each element's mean: Ba +0.18, Sr +0.54 and Ca −0.28.", "Where an element's atoms differ, their charges by site are: Ca1 −0.58, Ca2 −0.53, Ca3 −0.06 and Ca4 −0.11.", "The atoms' regions have mean volumes, in Å³, of: Ba 56.5, Sr 42.6 and Ca 53.5.", "The remaining notes are on the crystal's structure and ground state.", "The magnetic order is undecided, since no order with opposed spins was tried. DFT often gives a metal weak moments that the real one lacks, so this one's may not be real."]}, "run_times": {"this_property": ["Our DFT code, r²SCAN single point with Bader charges, 2 runs (12 atoms, 144 k-points, spin-polarised): 2.6 to 16 min each on 16 vCPUs (AMD EPYC)."]}}